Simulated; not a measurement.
{"material": "monolayer SnSe on Sb(01-12)", "family": "contacts to monolayer semiconductors", "design": {"channel": "SnSe", "contact": "Sb", "face": "(01-12)"}, "system": "monolayer SnSe on Sb(01-12)", "channel": "SnSe", "contact": "Sb", "contact_structure": "arsenic type", "contact_face": "(01-12)", "method": "One unstrained sheet on a slab of the contact, relaxed in r²SCAN+rVV10 by our DFT code, with 0.1 eV of Gaussian smearing, from a structure that the learned potential PET-MAD had chosen and relaxed. The Fermi level and the electrostatic potential are from r²SCAN+rVV10 single points in our DFT code. The work of separation is from r²SCAN+rVV10 single points on the whole and its two parts, in our DFT code. The free sheet's HSE06 band edges, from our DFT code, with corrections for spin–orbit coupling and the k-mesh from r²SCAN+rVV10 in VASP 6.6.1 (our patched build), are placed by the electrostatic potential at the sheet's innermost atoms. The values are the cells' weighted mean.", "check_against_measurements": {"summary": "Against published spectra of 18 monolayers on clean conductors (such as those of Bruix et al.), hole barriers were 0.20 eV off (root mean square, and 0.64 at worst), and the change from one channel to another 0.13 eV off, while three monolayer transistors' electron barriers (Xing et al. and Liu et al.) were 0.16 to 0.63 eV under the calculated ones. The change from one contact to another is much less sure: in those spectra it was 0.23 eV off, no better than predicting no change (0.20), and in devices, mostly of thicker flakes that were calculated as one sheet, it was 0.34 eV off against 0.42, a gain that rests on one laboratory's series, with only 5 of 14 large calculated changes measured at half their size or more. One more measured contact gave no result, as its relaxation didn't settle. A later comparison, with one spectrum each of MoSSe, WSSe, PtTe₂, phosphorene, arsenene and PbI₂ (such as that of Sakano et al.), was worse: their hole barriers were 0.38 eV off (0.73 for phosphorene), and a change of channel 0.41 eV, against 0.73 for predicting none. Beyond those, only the dichalcogenides of Mo and W, PtSe₂, InSe and GaSe were compared. The other properties, the metallic compounds and most of the other contacts weren't.", "properties": {"electron barrier": {"bar": "missed, with an error of 0.23 eV in a change of contact in spectra, against 0.20 for predicting no change, though it met the bar in devices and, over all the spectra, for a change of channel", "least_change_taken_as_resolved": "0.45 eV"}, "hole barrier": {"bar": "missed, with an error of 0.23 eV in a change of contact in spectra, against 0.20 for predicting no change, though it met the bar in devices and, over all the spectra, for a change of channel", "least_change_taken_as_resolved": "0.45 eV"}}, "failed": {"a barrier's change between two contacts, against spectra": "an error in a change of 0.23 eV, against a bar of 0.40 and 0.20 for predicting no change, though it beat that against devices"}}, "limits": "This is an ideal, clean and static contact to an undoped sheet, unlike a metal that is evaporated straight onto one. The free sheet's edges are moved rigidly, which leaves out the contact's screening of the gap and the mixing of their states. Barriers read from transistors can be far lower. Only pure Fe, Co and Ni have spin, and no charge density wave is looked for, though a contact's free top layer can relax into one. The sheet can shift one thin slab's work function by up to about 0.3 eV.", "definitions": "The electron barrier is the sheet's conduction edge less the Fermi level, and the hole barrier the Fermi level less its valence edge. The spacing is between the two facing planes of atoms. Each element of the sheet's lower face counts as a plane of its own, and the spacing is to the mean height of whichever lies lower. The work of separation parts the two without letting either relax.", "free_sheet": {"structure": "puckered", "lattice_A": [4.163, 4.5], "ionisation_energy_eV": 4.752, "electron_affinity_eV": 3.206}, "values": {"electron_barrier_eV": 0.849, "hole_barrier_eV": 0.696, "work_function_of_slab_underside_eV": 4.223, "vacuum_level_change_on_adding_sheet_eV": -0.045, "rigid_work_of_separation_J_per_m2": 0.456, "spacing_between_outer_planes_A": 3.209}, "cells": [{"contact_thickness": "8 planes", "contact_strains": [-0.0068, -0.038], "area_A2": 18.74, "weight": 0.5, "values": {"electron_barrier_eV": 0.831, "hole_barrier_eV": 0.714, "work_function_of_slab_underside_eV": 4.113, "vacuum_level_change_on_adding_sheet_eV": 0.012, "rigid_work_of_separation_J_per_m2": 0.48, "spacing_between_outer_planes_A": 3.048}, "largest_force_eV_per_A": 0.026, "structure_from_learned_potential": {"cell_A": [[4.163, 0.0, 0.0], [0.0, 4.5, 0.0], [0.0, 0.0, 29.288]], "symbols": ["Sn", "Sn", "Se", "Se", "Sb", "Sb", "Sb", "Sb", "Sb", "Sb", "Sb", "Sb"], "positions_A": [[3.932, 1.814, 19.354], [6.008, 4.08, 22.288], [3.929, 2.202, 22.058], [6.012, 4.445, 19.58], [0.011, 0.196, 16.15], [2.089, 2.744, 16.206], [2.082, 2.448, 13.314], [0.0, 0.512, 13.257], [0.0, 0.396, 9.894], [2.082, 2.96, 9.942], [2.082, 2.843, 7.069], [0.0, 0.907, 7.0]]}, "structure_after_dft": {"cell_A": [[4.163, 0.0, 0.0], [0.0, 4.5, 0.0], [0.0, 0.0, 29.288]], "symbols": ["Sn", "Sn", "Se", "Se", "Sb", "Sb", "Sb", "Sb", "Sb", "Sb", "Sb", "Sb"], "positions_A": [[4.007, 1.918, 19.339], [6.085, 4.18, 22.312], [4.003, 2.32, 22.031], [6.09, 4.555, 19.632], [-0.004, 0.185, 16.049], [2.076, 2.768, 16.292], [2.082, 2.448, 13.356], [0.0, 0.512, 13.122], [0.0, 0.396, 9.863], [2.082, 2.96, 10.094], [2.082, 2.843, 7.199], [0.0, 0.907, 6.903]]}}, {"contact_thickness": "10 planes", "contact_strains": [-0.0068, -0.038], "area_A2": 18.74, "weight": 0.5, "values": {"electron_barrier_eV": 0.866, "hole_barrier_eV": 0.679, "work_function_of_slab_underside_eV": 4.333, "vacuum_level_change_on_adding_sheet_eV": -0.102, "rigid_work_of_separation_J_per_m2": 0.433, "spacing_between_outer_planes_A": 3.37}, "largest_force_eV_per_A": 0.029, "structure_from_learned_potential": {"cell_A": [[4.163, 0.0, 0.0], [0.0, 4.5, 0.0], [0.0, 0.0, 32.617]], "symbols": ["Sn", "Sn", "Se", "Se", "Sb", "Sb", "Sb", "Sb", "Sb", "Sb", "Sb", "Sb", "Sb", "Sb"], "positions_A": [[4.156, 0.142, 22.699], [6.24, 2.415, 25.617], [4.161, 0.533, 25.432], [6.238, 2.728, 22.882], [0.003, 0.132, 19.43], [2.084, 2.685, 19.347], [2.082, 2.448, 16.398], [0.0, 0.512, 16.35], [0.0, 0.396, 13.287], [2.082, 2.96, 13.151], [2.082, 2.843, 10.025], [0.0, 0.907, 10.038], [0.0, 0.791, 7.123], [2.082, 3.355, 7.0]]}, "structure_after_dft": {"cell_A": [[4.163, 0.0, 0.0], [0.0, 4.5, 0.0], [0.0, 0.0, 32.617]], "symbols": ["Sn", "Sn", "Se", "Se", "Sb", "Sb", "Sb", "Sb", "Sb", "Sb", "Sb", "Sb", "Sb", "Sb"], "positions_A": [[4.156, 0.127, 22.772], [6.238, 2.398, 25.657], [4.156, 0.502, 25.494], [6.237, 2.725, 22.948], [-0.001, 0.161, 19.402], [2.081, 2.74, 19.247], [2.082, 2.448, 16.297], [0.0, 0.512, 16.32], [0.0, 0.396, 13.259], [2.082, 2.96, 13.116], [2.082, 2.843, 10.017], [0.0, 0.907, 10.067], [0.0, 0.791, 7.15], [2.082, 3.355, 6.998]]}}], "notes_on_the_results": {"notes": ["in the first cell, the slab no longer has its crystal's structure, since two of its planes that were built 0.21 Å apart have changed places, and lie 0.24 Å apart", "in the second cell, the slab no longer has its crystal's structure, since two of its planes that were built 0.21 Å apart are now nearly level (0.05 Å apart)"]}, "run_times": ["starting structure from the learned potential PET-MAD, 2 runs (12 to 14 atoms): 18 to 19 s each on 16 vCPUs (AMD EPYC).", "r²SCAN+rVV10 relaxation in our DFT code, 2 runs (12 to 14 atoms): 29 to 62 s each on 16 vCPUs (AMD EPYC, Intel Xeon).", "r²SCAN+rVV10 single point in our DFT code, 2 runs (12 to 14 atoms): 66 to 73 s each on 16 vCPUs (Intel Xeon).", "r²SCAN+rVV10 single points on the whole and its two parts in our DFT code, 2 runs (12 to 14 atoms): 57 to 64 s each on 16 vCPUs (Intel Xeon)."]}